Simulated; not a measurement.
{"formula": "La3Y2ScTe6", "space_group": "C2/m", "property": "Bader charges", "method": {"name": "r²SCAN+rVV10, with Bader's analysis of the density", "program": "our DFT code", "known_error": "In our tests on over 100 crystals, our DFT code's and VASP's mean charges of an element differed by 0.01 e in the median, and by about 0.3 e at most, in perchlorates, where our DFT code's match a calculation with all the electrons."}, "notes": ["Sites are numbered by element in the order of the structure's list, and are given only where an element's atoms differ by 0.05 e or more.", "A Bader charge is not an oxidation state: in a salt it's usually smaller, and in an alloy it also counts how the atoms share the space.", "Our own script averages the atoms' charges, and gives any maximum of the density on a bond between two like atoms of a non-metal or metalloid to those atoms.", "Electrons between the atoms, as in an electride, count as an atom's unless the density has a maximum there.", "The values leave out spin–orbit coupling."], "values": {"mean_charges_e": {"La": 1.43, "Y": 1.66, "Sc": 1.54, "Te": -1.53}, "charges_of_unlike_sites_e": {"Te1": -1.53, "Te2": -1.56, "Te3": -1.49}, "mean_basin_volumes_Å3": {"La": 24.9, "Y": 17.1, "Sc": 13.1, "Te": 40.8}}, "structure": {"cell": {"a": 19.359, "b": 4.396, "c": 8.898, "beta": 104.31}, "sites": [["La", "2a", 0, 0, 0], ["La", "4i", 0.3301, 0, 0.6642], ["Y", "4i", 0.3337, 0, 0.1672], ["Sc", "2c", 0, 0, 0.5], ["Te", "4i", 0.1576, 0, 0.5899], ["Te", "4i", 0.1703, 0, 0.0741], ["Te", "4i", 0.498, 0, 0.2697]], "relaxed_in": "r²SCAN+rVV10", "starting_structure": "a calculated one from the Alexandria database"}, "ground_state": {"method": "r²SCAN+rVV10", "program": "our DFT code", "energy_above_hull_meV_per_atom": 27, "magnetic_order": "none"}, "run_times": {"this_property": ["Our DFT code, r²SCAN+rVV10 single point with Bader charges (12 atoms, 288 k-points): 31 s on 16 vCPUs (AMD EPYC)."]}}